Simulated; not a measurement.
{"formula": "CeCo4B4", "space_group": "P4_2/nmc", "property": "relaxed structure and formation energy", "method": {"name": "r²SCAN", "program": "dft", "known_error": "On magnetic metals in our tests, it missed measured formation enthalpies by 0.08 eV per atom and volumes by 2% on average."}, "notes": ["A learned potential took the relaxation's first steps, and DFT finished it. No distortion of lower symmetry was looked for, except any that an order of spins or orbitals brings, so the crystal may be unstable against one.", "The hull is built from a list of measured and predicted phases of these elements, in the same method. Most of those were relaxed by a learned potential and then loosely by DFT, which in a few left the potential's cell as it was.", "In our tests the cohesive energies of 22 transition metals missed by 0.4 eV per atom on average, and a compound carries its elements' errors in proportion.", "The states at the Fermi level are averaged over about 0.1 eV.", "The formation energy is relative to fcc Ce, ferromagnetic fcc Co (lower in r²SCAN than its usual form) and α-rhombohedral B.", "r²SCAN leaves the 4f electron of trivalent Ce at the Fermi level, which can make an insulator a metal. A partly filled 4f shell has several states in r²SCAN, and a calculation can end in one that is up to 0.1 eV per atom above the lowest. r²SCAN puts the magnetic metals Cr, Fe and Co too low in energy beside many of their compounds, so one that has been made can seem unstable, most of all where that element is among its competing phases. In our tests, the formation energies of CoSb, Co₂P, Zr₂Co, HfCo₂, FeGe, FeSi and Cr₃Si lay about 0.1 to 0.2 eV per atom above measured ones, but those of Pt's alloys with Cr or Fe (CrPt₃, FePt, FePt₃ and Fe₃Pt) lay about as far below.", "r²SCAN can give a metal moments that are too large, or that the real one lacks, and can choose the wrong order."], "caution": "Some of these results are doubtful; see the notes after them.", "values": {"formation_energy_eV_per_atom": -0.392, "energy_above_hull_meV_per_atom": 5, "cohesive_energy_eV_per_atom": 5.69, "band_gap_eV": 0.0, "states_at_fermi_level_per_eV_per_atom": 0.26, "unenhanced_sommerfeld_coefficient_mJ_per_K2_per_mol_of_atoms": 0.62, "density_g_per_cm3": 7.83, "volume_Å3_per_atom": 9.87, "magnetic_order": "antiferromagnetic", "kind_of_order_is_decided_in_this_method": true, "net_moment_μB_per_formula_unit": 0.0, "dimensions_of_bonding": 3, "is_polar": false, "nearest_neighbours_Å": {"B–B": 1.75, "Co–B": 2.07, "Ce–Co": 2.84}, "neighbours": {"Ce": "12 Co (4 at 2.84 and 8 at 2.98 Å) and 12 B at 2.89 Å", "Co": "5 B (2 at 2.07, 1 at 2.09 and 2 at 2.12 Å), 4 Co (1 at 2.48, 1 at 2.56 and 2 at 2.57 Å) and 3 Ce (1 at 2.84 and 2 at 2.98 Å)", "B": "1 B at 1.75 Å, 5 Co (2 at 2.07, 1 at 2.09 and 2 at 2.12 Å) and 3 Ce at 2.89 Å"}, "lowest_mixture_of_other_formulas": [{"formula": "CeCo12B6", "space_group": "R-3m", "share_of_atoms": 0.487, "formation_energy_eV_per_atom": -0.255, "structure_is_from": "the Materials Project"}, {"formula": "CeCoB4", "space_group": "I4/mmm", "share_of_atoms": 0.359, "formation_energy_eV_per_atom": -0.591, "structure_is_by_analogy": true}, {"formula": "CeCo3B2", "space_group": "P6/mmm", "share_of_atoms": 0.154, "formation_energy_eV_per_atom": -0.392, "structure_is_from": "the Materials Project"}], "energy_above_that_mixture_meV_per_atom": 5}, "measured": ["Measured at an unlisted temperature: a = 5.059 Å and c = 7.063 Å (Soviet Physics, Crystallography 16, 897, 1972; COD 1511598). The relaxed volume is 1.7% smaller. In the measured cell, the relaxed fractional coordinates put every atom within 0.07 Å of its measured place.", "Measured: volume 10.04 Å³/atom (diffraction).", "Measured: volume 10.13 Å³/atom (diffraction)."], "structure": {"origin_choice": 2, "cell": {"a": 5.043, "c": 6.986}, "sites": [["Ce", "2a", 0.75, 0.25, 0.75], ["Co", "8g", 0.25, 0.5042, 0.6158], ["B", "8g", 0.25, 0.0768, 0.9097]], "relaxed_in": "r²SCAN", "before_relaxation": {"source": "a measured one from the Crystallography Open Database", "space_group": "P4_2/nmc", "origin_choice": 2, "cell": {"a": 5.059, "c": 7.063}, "sites": [["Ce", "2a", 0.75, 0.25, 0.75], ["Co", "8g", 0.25, 0.503, 0.616], ["B", "8g", 0.25, 0.08, 0.9]]}}, "notes_on_the_results": {"notes": ["Another structure of this formula, one built by analogy with a form of SmCo₄B₄, in space group P4_2/n, is level with the crystal, and its volume is about 4% larger.", "The relaxed crystal is itself among the listed phases, one from the Materials Project, and the Materials Project or the COD lists a sample in its space group.", "In its magnetic order, a distortion shifts atoms by up to 0.03 Å, which is averaged out in the structure that is given.", "It has no gap, as the valence and conduction bands overlap, by at least 0.34 eV."]}, "run_times": {"relaxation_and_ground_state": ["r²SCAN single point, 2 runs (18 atoms): 28 s (256 k-points, light settings) and 38 s (64 k-points, spin-polarised) on 4 vCPUs (AMD EPYC).", "r²SCAN single point, 38 runs (spin-polarised): from 24 s to 18 min (both of those: 18 atoms, 256 k-points, light settings) on 16 vCPUs (AMD EPYC), summing to 88 min.", "r²SCAN single point (18 atoms, 256 k-points, spin-polarised, light settings): 6.4 min on 32 vCPUs (AMD EPYC).", "r²SCAN relaxation, 5 runs (spin-polarised): from 84 s (18 atoms, 216 k-points, 7 steps) to 6.0 min (18 atoms, 216 k-points, 9 steps) on 16 vCPUs (AMD EPYC), summing to 15 min.", "r²SCAN single point with band energies, 3 runs (36 atoms, 245 k-points, spin-polarised): from 60 s (bands at 15 k-points) to 2.1 min (bands at 97 k-points) on 16 vCPUs (AMD EPYC), summing to 4.3 min.", "Together these used 32 vCPU-hours."]}}